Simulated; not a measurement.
{"formula": "Li2CoSnS4", "space_group": "Pc", "property": "surface energy and band edges", "of": {"face": "(0 0 1)", "terminations": ["LiSnS2, with LiCoS2 at 1.99 Å beneath it as cut", "LiCoS2, with LiSnS2 at 1.99 Å beneath it as cut"]}, "method": {"name": "r²SCAN on a slab, with HSE06 for the band edges that are marked so", "program": "dft"}, "notes": ["The cut breaks 4.7 Li–S (2.43 to 2.44 Å), 2.3 Co–S (2.29 Å) and 2.3 Sn–S (2.41 Å) bonds per nm², for the two new faces together.", "The slab's two sides differ, so its energy and stress are their means, and any pair of numbers is in the order of the terminations.", "The slab is bare and stoichiometric. A learned potential (PET-OMat) chose its cut and starting positions, from which r²SCAN relaxed it, with its middle held.", "The values leave out spin–orbit coupling.", "The remaining notes are on the crystal's structure and ground state.", "r²SCAN can choose the wrong magnetic order, or give one to a crystal that really has none."], "caution": "Some of these results are doubtful; see the notes after them.", "values": {"mean_surface_energy_J_per_m2": null, "ionisation_energy_eV": null, "electron_affinity_eV": null}, "structure": {"cell": {"a": 6.365, "b": 6.707, "c": 10.184, "beta": 128.68}, "sites": [["Li", "2a", 0, 0.1628, 0], ["Li", "2a", 0.2536, 0.3359, 0.753], ["Co", "2a", 0.5018, 0.1725, 0.5041], ["Sn", "2a", 0.7454, 0.3282, 0.2501], ["S", "2a", 0.1354, 0.1752, 0.4995], ["S", "2a", 0.3767, 0.3169, 0.2607], ["S", "2a", 0.6195, 0.1504, 0.0041], ["S", "2a", 0.8565, 0.3306, 0.7406]], "relaxed_in": "r²SCAN", "starting_structure": "a measured one from the Crystallography Open Database", "slab": {"atoms": 64, "thickness_A": 31.8, "surface_cell": {"a": 6.37, "b": 6.71, "gamma": 90.0}}}, "ground_state": {"method": "r²SCAN", "program": "dft", "energy_above_hull_meV_per_atom": 0, "magnetic_order": "antiferromagnetic"}, "notes_on_the_results": {"notes": ["The slab, or the cell that it's set against, may not have kept the crystal's state of spins and orbitals, since the slab has under a quarter of that cell's gap. So its figures are unreliable, and none is given as a value.", "The remaining notes are on the crystal's structure and ground state.", "Without a U, the gap in r²SCAN of a compound with moments on an open d shell can be several times too narrow."], "on_the_method": {"known_error": "None applies, since it gives no value."}}, "run_times": {"this_property": ["The learned potential PET-OMat, first guess at the structure, which DFT may not use (32 atoms): 12 s on 4 vCPUs (AMD EPYC).", "The learned potential PET-OMat, screening and relaxations of candidate slabs, 4 runs: from 85 s (at most 96 atoms, 1 face) to 6.2 min (at most 200 atoms, 6 faces) on 16 vCPUs, summing to 15 min.", "r²SCAN single point, 25 runs (spin-polarised): from 30 s (32 atoms, 20 k-points) to 27 min (64 atoms, 81 k-points, cell with vacuum) on 16 vCPUs, summing to 2.9 h.", "r²SCAN relaxation in a fixed cell, 10 runs (spin-polarised, cell with vacuum): from 2.0 min (32 atoms, 9 k-points, 6 steps) to 14 min (64 atoms, 36 k-points, 4 steps) on 16 vCPUs (Intel Xeon), summing to 61 min.", "r²SCAN single point with band energies, 4 runs (spin-polarised): from 21 s (32 atoms, 12 k-points, bands at 1 k-point) to 12 min (96 atoms, 10 k-points, bands at 11 k-points, cell with vacuum) on 16 vCPUs, summing to 32 min.", "HSE06 single point with band energies (32 atoms, 12 k-points, bands at 4 k-points, spin-polarised): 1.8 min on 32 vCPUs (Intel Xeon).", "HSE06 single point, 4 runs (spin-polarised, cell with vacuum): from 5.3 min (64 atoms, 2 k-points) to 15 min (64 atoms, 3 k-points) on 16 vCPUs (Intel Xeon), summing to 38 min.", "Together these used 87 vCPU-hours.", "These runs were for 5 cuts of its faces together."]}}